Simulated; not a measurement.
{"formula": "Mg2Ni3Ga", "space_group": "P6_3/mmc", "property": "optical response and colour of a metal", "method": {"name": "r²SCAN", "program": "dft", "known_error": "In our tests on 21 metals, its reflectance near 633 nm missed the measured one by 4 percentage points in the median, but by 19 to 28 in copper, TiN and AuAl₂, and in an earlier test by 38 in VN."}, "notes": ["The spectrum is that of independent particles, without local fields or spin–orbit coupling. The free electrons' damping isn't calculated, but taken as 0.1 eV. The transitions between bands are smeared by 0.1 eV, and their lifetimes, which would smooth peaks and dips, are left out.", "A reflectance is a flat surface's at normal incidence, and the colour is that of its mirror reflection in daylight. They and ε are means over polarisations. The film is free-standing and has that mean ε, and the sunlight is AM1.5G. The sphere is far smaller than the wavelength, and a value for a range is a mean over photon energy. The dip is the lowest clear local minimum from 390 to 750 nm, and its place is only rough.", "The lowest plasmon is taken as the first energy at which ε₁ rises through zero with an ε₂ under 2, or under 5 if that zero is sharp. The strongest peak of energy loss can lie far higher. Over 8 eV ε₁ often grazes zero, so the plasmon can be many eV wide, and another zero could have counted. Its energy hasn't been tested against measurement."], "structure": {"cell": {"a": 4.973, "c": 7.553}, "sites": [["Mg", "4f", "1/3", "2/3", 0.0655], ["Ni", "6h", 0.8274, 0.6548, 0.25], ["Ga", "2a", 0, 0, 0]], "relaxed_in": "r²SCAN", "starting_structure": "a guess, made by putting other elements into another crystal's structure, and relaxing or resizing it with learned potentials"}, "values": {"unscreened_plasma_energy_of_free_electrons_eV": 4.85, "least_unscreened_plasma_energy_over_polarisations_eV": 3.54, "polarisation_of_plasmon_and_onset": "along c", "lowest_plasmon_eV": 14.61, "interband_onset_eV": null, "reflectance_percent": {"450 nm": 45, "550 nm": 58, "633 nm": 64, "650 nm": 65}, "permittivity_at_633_nm": {"ε1": -10, "ε2": 16}, "dip_in_reflectance": {"wavelength_nm": 430, "reflectance_percent": 44}, "interband_ε2": {"0.5 eV": 66, "0.75 eV": 52, "1 eV": 45, "1.25 eV": 31, "1.5 eV": 26, "2 eV": 15, "3 eV": 10, "5 eV": 6.3}, "plasmonic_quality_−ε1/ε2_at_633_nm": 0.63, "colour_CIELAB": {"L*": 81, "a*": 2, "b*": 12, "C*": 12}, "sunlight_absorbed_by_an_opaque_piece_percent": 35, "daylight_through_a_10_nm_film_percent": 33, "width_of_hyperbolic_range_eV": 0.0, "absorption_of_a_small_sphere_in_water_um2_per_um3": {"400 to 700 nm": 21, "700 to 1350 nm": 4.3}, "mean_interband_ε2_from_800_to_2500_nm": 42}, "ground_state": {"method": "r²SCAN", "program": "dft", "energy_above_hull_meV_per_atom": 0, "magnetic_order": "none"}, "notes_on_the_results": {"notes": ["The free electrons' plasma energy is 4.85 eV (3.5 across c and 6.7 along c). The plasmon is given for light polarised along c, where the crystal conducts best. With the transitions between bands, the lowest plasmon lies at 14.61 eV, where that polarisation's ε₁ rises through zero and ε₂, with the free electrons' part, is 0.94.", "Up to 8 eV, the mean ε₂ of the transitions between bands has a local peak of 12 at 4.0 eV. For light polarised along c, the ε₂ of the transitions between bands is already over 1 at 0.3 eV, the lowest energy that is looked at, so no onset is given. A clear window, in which it stays under 1 just above the plasmon, is looked for only where the plasmon lies under 5 eV.", "At 633 nm, depending on the polarisation, it reflects 61% across c and 71% along c, a contrast of 9 points by the unrounded values.", "The absorption of a small sphere of it in water has no strong, clear peak between 0.5 and 5 eV, but rises to 84 μm² per μm³ by 5 eV. The sphere's plasmon needs ε₁ near −3.5 and a small ε₂.", "From 2.55 eV to 3.58 eV, ε₁ is negative for one polarisation and positive for another, and that is the widest of several such stretches. But to count as hyperbolic it has to be larger in size than ε₂ in both, and no such range is 0.05 eV wide. Within that stretch it comes nearest at 2.92 eV, where ε is 3.1 + 9.7i across c and −6.4 + 9.6i along c."]}, "run_times": {"this_property": ["r²SCAN single point with independent-particle optics (12 atoms, 486 k-points, 170 bands, k·p interpolation between the k-points): 2.9 min on 4 vCPUs (Intel Xeon)."]}}